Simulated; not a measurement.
{"formula": "YFeCuGe2", "space_group": "I-4m2", "property": "electric field gradients and quadrupole couplings", "method": {"name": "r²SCAN", "program": "dft", "known_error": "In our tests on 74 crystals, none a known magnet or with a U, 83 quadrupole couplings lay typically 10% from the measured ones, but small ones can be far off, and in four salts with nearly degenerate d orbitals Fe's Mössbauer splittings were mostly 1.6 to 3 times too large."}, "notes": ["The gradients are for atoms at rest. Vzz is the tensor's principal value of largest size. A coupling is the size of eQVzz/h, for the isotope's tabulated quadrupole moment Q (Stone, IAEA, INDC(NDS)-0833, 2021).", "The gradients are those of the magnetic state, whose order, uneven filling of the orbitals or slight distortion can give a site a gradient or an asymmetry that the structure's symmetry forbids. Where it makes a site's atoms differ, the largest is given. An NQR line leaves out the hyperfine field of that order, which would split it.", "The remaining notes are on the crystal's structure and ground state.", "r²SCAN puts the magnetic metals Cr, Fe and Co too low in energy beside many of their compounds, so one that has been made can seem unstable, most of all where that element is among its competing phases.", "r²SCAN can give a metal moments that are too large, or that the real one lacks, and can choose the wrong order."], "caution": "Some of these results are doubtful; see the notes after them.", "values": {"sites": {"Y": {"Vzz_1e21_V_per_m2": -1.23, "asymmetry": 0.42}, "Fe": {"Vzz_1e21_V_per_m2": 1.88, "asymmetry": 0.65}, "Cu": {"Vzz_1e21_V_per_m2": 0.69, "asymmetry": 0.38, "Vzz_axis": "along c", "isotope": "63Cu", "quadrupole_coupling_size_MHz": 3.64, "highest_NQR_line_MHz": 1.87}, "Ge": {"Vzz_1e21_V_per_m2": 7.61, "asymmetry": 0.71, "isotope": "73Ge", "quadrupole_coupling_size_MHz": 36.1, "highest_NQR_line_MHz": 5.76}}}, "structure": {"cell": {"a": 4.063, "c": 10.172}, "sites": [["Y", "2a", 0, 0, 0], ["Fe", "2c", 0, 0.5, 0.25], ["Cu", "2d", 0, 0.5, 0.75], ["Ge", "4e", 0, 0, 0.3763]], "relaxed_in": "r²SCAN", "starting_structure": "a calculated one from the Open Quantum Materials Database"}, "ground_state": {"method": "r²SCAN", "program": "dft", "energy_above_hull_meV_per_atom": 32, "magnetic_order": "antiferromagnetic"}, "notes_on_the_results": {"notes": ["By Löwdin's projections, Cu's d orbitals hold 9.70 electrons, and dxy + dx²−y² − (dxz + dyz)/2 − dz² is 0.00, with z along the axis of Vzz. These counts move charge from anions to cations, so they compare only between sites with like neighbours, and to about 0.03 electron. A positive imbalance makes Vzz more positive, but uneven p orbitals, which aren't counted, often outweigh it.", "At Y, Fe and Ge, a coarser mesh of k-points may change the gradient by up to a quarter, or by 0.04 × 10²¹ V/m² where it is small.", "The remaining notes are on the crystal's structure and ground state.", "In its magnetic order, a distortion strains the crystal by up to 0.3%, which is averaged out in the structure that is given."]}, "run_times": {"this_property": ["r²SCAN single point with electric field gradients, 2 runs (10 atoms, spin-polarised): 1.8 min (1,152 k-points) and 3.8 min (2,240 k-points) on 16 vCPUs (AMD EPYC).", "r²SCAN single point (10 atoms, 560 k-points, spin-polarised): 73 s on 16 vCPUs (AMD EPYC).", "Together these used 1.8 vCPU-hours."]}}